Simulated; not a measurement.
{"formula": "SrSeO3", "space_group": "Pnma", "property": "spin–orbit splittings at the band edges", "method": {"name": "r²SCAN with spin–orbit coupling", "program": "dft", "known_error": "In our tests on 11 semiconductors with no atom heavier than tellurium, r²SCAN's split-off energies were typically 5% under the measured ones (in Carrier and Wei, arXiv:cond-mat/0403409), while its gaps are usually too narrow, and its spin splittings have had only one test against measurement (Sakano et al., arXiv:1205.3005)."}, "notes": ["The bands, and so the gap, were made self-consistent with spin–orbit coupling, with no atom moved.", "The crystal has an inversion, which with time reversal keeps every level twofold, so no band's spins are split.", "Coordinates of k are in the reciprocal axes of the conventional cell.", "The remaining notes are on the crystal's structure and ground state.", "The gap in r²SCAN is typically 20 to 30% too narrow, by our tests."], "structure": {"cell": {"a": 12.519, "b": 5.475, "c": 4.467}, "sites": [["Sr", "4c", 0.1498, 0.25, 0.0279], ["Se", "4c", 0.421, 0.25, 0.9983], ["O", "4c", 0.4452, 0.25, 0.6241], ["O", "8d", 0.1647, 0.5103, 0.5331]], "relaxed_in": "r²SCAN", "starting_structure": "a calculated one from the Materials Project"}, "values": {"r²SCAN_gap_without_the_coupling_eV": 4.4, "r²SCAN_gap_with_the_coupling_eV": 4.39, "valence_top_at": "near k = (0, 0.46, 0.5)", "conduction_bottom_at": "near k = (0, 0.17, 0.44)", "valence_spin_splitting_meV": 0, "valence_spin_splitting_coefficient_α_eV_Å": 0, "conduction_spin_splitting_meV": 0, "conduction_spin_splitting_coefficient_α_eV_Å": 0}, "ground_state": {"method": "r²SCAN", "program": "dft", "energy_above_hull_meV_per_atom": 0, "magnetic_order": "none"}, "notes_on_the_results": {"notes": ["Without the coupling, neither edge is a threefold level that lies clear of the other bands, so no split-off energy is given."]}, "run_times": {"this_property": ["r²SCAN+SOC single point with band energies (20 atoms, 40 k-points, with a search for the band edges over many further k-points): 29 s on 16 vCPUs (AMD EPYC)."]}}